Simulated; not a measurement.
{"formula": "Ca2Co5Ge4", "space_group": "Fmmm", "property": "orbital make-up of the electronic states", "method": {"name": "r²SCAN, with Löwdin's projections of the states", "program": "our DFT code", "known_error": "In our tests on 61 crystals, our DFT code and VASP agreed within 0.05 eV on a centre and 1 point on a share nine times in ten, but another choice of orbitals often changes a share by 10 to 60% of itself, and typically moves a centre by 0.1 eV, or by 0.3 for an early metal's d and 0.7 for a metal's p."}, "notes": ["Our DFT code projects the states on free atoms' orbitals, made orthogonal by Löwdin's method, and our own script averages over energy, so counts and shares are approximate.", "A shell's centre is the mean energy of the middle 80% of its filled states, over all its element's atoms, and its marks are the means around their 10% and 90% points. Its count includes its share of the bonds, so a formally empty shell has one too.", "Energies are from the Fermi level, and states are counted down to −12 eV, or −17 for Ge 4s and Ge 4p. A shell may have gaps between its marks, so its centre is a mean and needn't be a level. Weight in a distant band can pull a mark far out, and the centre too.", "Densities of states are of both spins, and are converged to about 5%, except beside narrow peaks and in dips. Those at the Fermi level are averaged over about 0.1 eV, so beside a steep edge they take in its tail.", "The rest of the states lies in shells that aren't named, such as most elements' outer s, or in no orbital, as between the atoms. Most metals' empty p shells aren't projected on, so their neighbours' counts and shares take in part of that weight.", "The empty d shell of Ca is projected on for the shares, and not for the counts.", "The d shell of Ca is wide enough to take in part of the neighbours' states, so its weight at the Fermi level can be too high.", "The remaining notes are on the crystal's structure and ground state.", "r²SCAN puts the magnetic metals Cr, Fe and Co too low in energy beside many of their compounds, so one that has been made can seem unstable, most of all where that element is among its competing phases.", "r²SCAN can give a metal moments that are too large, or that the real one lacks, and can choose the wrong order."], "caution": "The crystal's structure or ground state is in some doubt; see the notes after the results.", "values": {"filled_shells": {"Co 3d": {"electrons_per_atom": 8.0, "centre_eV": -1.96, "lower_mark_eV": -3.8, "upper_mark_eV": -0.7}, "Ge 4s": {"electrons_per_atom": 1.5, "centre_eV": -9.33, "lower_mark_eV": -11.0, "upper_mark_eV": -4.8}, "Ge 4p": {"electrons_per_atom": 3.2, "centre_eV": -3.66, "lower_mark_eV": -6.1, "upper_mark_eV": -1.3}}, "states_at_the_fermi_level_per_eV_per_atom": 0.33, "mean_states_per_eV_per_atom_in_ranges_from_the_fermi_level": {"−1.5 to 0 eV": 1.08, "−0.3 to 0 eV": 0.41, "0 to 0.3 eV": 0.37, "0 to 1.5 eV": 0.57}, "shares_at_the_fermi_level_percent": {"Co 3d": 51, "Ge 4p": 21, "Ca 3d": 12, "Ge 4s": 3, "the rest": 14}, "states_at_the_fermi_level_per_eV_per_atom_of_its_element": {"Ca 3d": 0.22, "Co 3d": 0.37, "Ge 4s": 0.024, "Ge 4p": 0.19}}, "structure": {"cell": {"a": 5.508, "b": 9.701, "c": 13.181}, "sites": [["Ca", "8i", 0, 0, 0.3679], ["Co", "4a", 0, 0, 0], ["Co", "8e", 0.25, 0.25, 0], ["Co", "8f", 0.25, 0.25, 0.25], ["Ge", "16m", 0, 0.1521, 0.1313]], "relaxed_in": "r²SCAN", "starting_structure": "a calculated one from the Alexandria database"}, "ground_state": {"method": "r²SCAN", "program": "our DFT code", "energy_above_hull_meV_per_atom": 125, "magnetic_order": "antiferromagnetic"}, "notes_on_the_results": {"notes": ["Within 1.5 eV of the Fermi level the density of states, per eV and atom and averaged over about 0.1 eV, is highest (1.85) at the lower end of that range. Within 1.5 eV of the Fermi level it is lowest (0.33) at −0.05 eV.", "The remaining notes are on the crystal's structure and ground state.", "Against the structure on which the magnetic orders were first compared, the lowest one's relaxation strains the crystal by up to 3.5%."]}, "run_times": {"this_property": ["Our DFT code, r²SCAN single point with density of states, 2 runs (22 atoms, 175 k-points, 972-point k-mesh for the density of states, spin-polarised): 2.5 to 3.5 min each on 16 vCPUs (AMD EPYC).", "Of these, the runs added for the analysis of the shells (methods run: r²SCAN) used 41 vCPU-minutes.", "Of these, the runs added for the analysis of the Fermi level (methods run: r²SCAN) used 57 vCPU-minutes.", "A calculation may also rest on runs that weren't added for it."]}}